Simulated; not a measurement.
{"formula": "Fe3Co", "space_group": "Cmmm", "property": "shifts of the vibrations at Γ with pressure", "method": {"name": "harmonic modes at Γ, from force constants by displacements in r²SCAN, in cells with 2% less and more volume, with the shape and atoms relaxed, in the same magnetic order", "program": "The DFT code, with our own scripts for the modes and their slopes", "known_error": "In our only test on a metal, Sb, the slope was nearly twice the measured one, while in 14 insulators without moments, half of 62 measured slopes, all under 10 cm⁻¹ per GPa, were met within 0.4."}, "notes": ["A Grüneisen parameter is −d ln ν/d ln V, and a slope is that times the frequency over the bulk modulus, both at zero pressure and 0 K.", "In our tests on 20 non-magnetic metals in r²SCAN, 1.5 times the k-points along each axis changed the highest line's Grüneisen parameter by 3% or less in 18, and by 10 and 14% in the other two.", "In our tests, two codes' Grüneisen parameters differed by up to 0.15 for lines above 170 cm⁻¹, and mostly by up to 0.4 for those from 90 to 150, and none under 90 was compared.", "The k-points can move a metal's low modes far: in our tests a denser mesh raised one by half in one metal, and made a large imaginary one real in another.", "The remaining notes are on the crystal's structure and ground state.", "r²SCAN puts the magnetic metals Cr, Fe and Co too low in energy beside many of their compounds, so one that has been made can seem unstable, most of all where that element is among its competing phases.", "r²SCAN can give a metal moments that are too large, or that the real one lacks, and can choose the wrong order."], "caution": "Some of these results are doubtful; see the notes after them.", "structure": {"cell": {"a": 5.706, "b": 11.34, "c": 2.835}, "sites": [["Fe", "4e", 0.25, 0.25, 0], ["Fe", "4g", 0.2448, 0, 0], ["Fe", "4j", 0, 0.3758, 0.5], ["Co", "4j", 0, 0.1258, 0.5]], "relaxed_in": "r²SCAN", "starting_structure": "a calculated one from the Alexandria database"}, "values": {"highest_mode_slope_cm-1_per_GPa": 2.7, "highest_mode_gruneisen_parameter": 1.66, "least_gruneisen_parameter_of_modes_from_50_cm-1": 1.46, "modes": [{"frequency_cm-1": 194, "symmetry": "B3u", "allowed_in": "infrared", "gruneisen_parameter": 1.63, "slope_cm-1_per_GPa": 1.6, "kinetic_energy_and_motion": "Fe 84%, Co 16%"}, {"frequency_cm-1": 195, "symmetry": "B1g", "allowed_in": "Raman", "gruneisen_parameter": 1.5, "slope_cm-1_per_GPa": 1.5, "kinetic_energy_and_motion": "Fe 90%"}, {"frequency_cm-1": 197, "symmetry": "B2u", "allowed_in": "infrared", "gruneisen_parameter": 1.56, "slope_cm-1_per_GPa": 1.6, "kinetic_energy_and_motion": "Fe 67%, Co 33%"}, {"frequency_cm-1": 198, "symmetry": "Ag", "allowed_in": "Raman", "gruneisen_parameter": 1.65, "slope_cm-1_per_GPa": 1.7, "kinetic_energy_and_motion": "Fe 63%, Co 37%"}, {"frequency_cm-1": 207, "symmetry": "B1u", "allowed_in": "infrared", "gruneisen_parameter": 1.74, "slope_cm-1_per_GPa": 1.8, "kinetic_energy_and_motion": "Fe 89%"}, {"frequency_cm-1": 210, "symmetry": "B3u", "allowed_in": "infrared", "gruneisen_parameter": 1.66, "slope_cm-1_per_GPa": 1.8, "kinetic_energy_and_motion": "Fe 96%"}, {"frequency_cm-1": 210, "symmetry": "B3g", "allowed_in": "Raman", "gruneisen_parameter": 1.67, "slope_cm-1_per_GPa": 1.8, "kinetic_energy_and_motion": "Co 87%"}, {"frequency_cm-1": 211, "symmetry": "B1g", "allowed_in": "Raman", "gruneisen_parameter": 1.74, "slope_cm-1_per_GPa": 1.9, "kinetic_energy_and_motion": "Co 60%, Fe 40%"}, {"frequency_cm-1": 214, "symmetry": "Au", "allowed_in": "neither Raman nor infrared", "gruneisen_parameter": 1.75, "slope_cm-1_per_GPa": 1.9, "kinetic_energy_and_motion": "Fe 100%"}, {"frequency_cm-1": 214, "symmetry": "B2g", "allowed_in": "Raman", "gruneisen_parameter": 1.46, "slope_cm-1_per_GPa": 1.6, "kinetic_energy_and_motion": "Fe 100%"}, {"frequency_cm-1": 218, "symmetry": "B3g", "allowed_in": "Raman", "gruneisen_parameter": 1.65, "slope_cm-1_per_GPa": 1.8, "kinetic_energy_and_motion": "Fe 87%"}, {"frequency_cm-1": 219, "symmetry": "B1u", "allowed_in": "infrared", "gruneisen_parameter": 1.61, "slope_cm-1_per_GPa": 1.8, "kinetic_energy_and_motion": "Fe 52%, Co 48%"}, {"frequency_cm-1": 275, "symmetry": "Ag", "allowed_in": "Raman", "gruneisen_parameter": 1.76, "slope_cm-1_per_GPa": 2.5, "kinetic_energy_and_motion": "Co 52%, Fe 48%"}, {"frequency_cm-1": 284, "symmetry": "B2u", "allowed_in": "infrared", "gruneisen_parameter": 1.88, "slope_cm-1_per_GPa": 2.7, "kinetic_energy_and_motion": "Fe 93%"}, {"frequency_cm-1": 295, "symmetry": "B3u", "allowed_in": "infrared", "gruneisen_parameter": 1.83, "slope_cm-1_per_GPa": 2.8, "kinetic_energy_and_motion": "Co 54%, Fe 46%"}, {"frequency_cm-1": 300, "symmetry": "B2u", "allowed_in": "infrared", "gruneisen_parameter": 1.71, "slope_cm-1_per_GPa": 2.6, "kinetic_energy_and_motion": "Fe 67%, Co 33%"}, {"frequency_cm-1": 302, "symmetry": "B1g", "allowed_in": "Raman", "gruneisen_parameter": 1.97, "slope_cm-1_per_GPa": 3.0, "kinetic_energy_and_motion": "Fe 71%, Co 29%"}, {"frequency_cm-1": 304, "symmetry": "Ag", "allowed_in": "Raman", "gruneisen_parameter": 2.13, "slope_cm-1_per_GPa": 3.3, "kinetic_energy_and_motion": "Fe 89%"}, {"frequency_cm-1": 306, "symmetry": "B1u", "allowed_in": "infrared", "gruneisen_parameter": 1.62, "slope_cm-1_per_GPa": 2.5, "kinetic_energy_and_motion": "Fe 85%"}, {"frequency_cm-1": 310, "symmetry": "B2u", "allowed_in": "infrared", "gruneisen_parameter": 1.83, "slope_cm-1_per_GPa": 2.9, "kinetic_energy_and_motion": "Fe 100%"}, {"frequency_cm-1": 317, "symmetry": "B3u", "allowed_in": "infrared", "gruneisen_parameter": 1.66, "slope_cm-1_per_GPa": 2.7, "kinetic_energy_and_motion": "Fe 100%"}], "bulk_modulus_GPa": 196, "percent_change_of_axes_for_1_percent_of_volume": {"a": 0.36, "b": 0.32, "c": 0.32}}, "ground_state": {"method": "r²SCAN", "program": "dft", "energy_above_hull_meV_per_atom": 4, "magnetic_order": "ferromagnetic"}, "notes_on_the_results": {"notes": ["If it's really a metal, free electrons largely hide the infrared lines.", "A separate calculation of its harmonic spectrum, by frozen waves, found no imaginary mode at its own wavevectors."]}, "run_times": {"this_property": ["r²SCAN relaxation in a fixed cell, 8 runs (8 atoms, 864 k-points, spin-polarised): from 15 s (1 step) to 32 s (3 steps) on 16 vCPUs (AMD EPYC), summing to 3.0 min.", "r²SCAN finite-difference Γ-point phonons with their ground state, 3 runs (8 atoms, 864 k-points, spin-polarised): 12 to 15 min each on 16 vCPUs (Intel Xeon), summing to 40 min.", "Together these used 12 vCPU-hours."]}}